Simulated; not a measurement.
{"material": "amorphous SiO₂/largely crystalline HfO₂ with an oxide layer of B, at 10.9×10¹⁴ cations/cm²", "family": "thinner and thicker dipole layers between amorphous silica and largely crystalline hafnia", "design": {"dopant": "B", "codopant": null, "share": 50, "cations": 12}, "added_cations_1e14_per_cm2": {"B": 10.88}, "method": "Learned potentials made this structure. NEP89 quenched the two films, and PET-MAD relaxed them, and then, with every mass set to 25 u, melted the middle of the stack at 5000 K, held it at 3200 K for 4.5 ps, cooled it to 1400 K in 9 ps and then to 100 K, and relaxed it. r²SCAN at 500 eV (PAW, Γ point, dipole correction) then relaxed it for up to 12 steps, towards 0.12 eV/Å. Atoms tagged 0 stayed where the potentials put them, and those tagged 2 moved as one body. The undoped stacks' and crystalline oxides' values were calculated beforehand in the DFT code, with the same PAW files. A threshold shift is the vacuum step of a blank, which is the same stack with a layer of HfO₂, less this stack's. The blank's layer has as many cations as this one. What HSE06 adds to the blank is taken from a blank with eight. No cell was tested for whether bonds still join the silica to the hafnia.", "check_against_measurements": "At this dose the method failed its check. With La, Al and Y, mean shifts from the blank were 0.37 V off, where predicting no shift gives 0.29, though the three came out in the measured order. From the stack with no layer, which wasn't the check's zero, they were 0.20 V off. The measured values were interpolated or scaled from other doses, and the other elements and quantities are unchecked at this one. No measured shift was compared for B.", "limits": "There is no silicon channel, gate metal or fixed charge, and the layer was put at the interface by hand. The potentials have no explicit long-range electrostatics. PET-MAD's energies favour large dipoles more than r²SCAN's do, so it probably exaggerates differences between layers. The slab's free faces can set its gap. The melt's height is fixed by an assumed volume for each oxide, which the added thickness mostly repeats.", "note": "This is one small glass. Its step scatters from glass to glass by 0.6 to 1.2 V, depending on the layer, so only the mean of many is a prediction. A state's shares are as the DFT code divides it among the atoms, and another division would give other shares.", "zero_of_the_shifts": "The blank only adds HfO₂ to HfO₂, which should shift nothing, yet its vacuum step lies 0.41 ± 0.05 V from that of the stack with no layer, for an unknown cause. So the zero of these shifts is unsure by about that much, and those from the blank were mostly more negative than the measured ones. This layer's mean shift is negative from the blank and positive from the stack with no layer, so the calculation doesn't show which way it moves a threshold.", "threshold_shift_of_all_cells_V": {"mean": -0.184, "standard_error": 0.105, "cells": 127, "mean_from_the_stack_with_no_layer": 0.22}, "r2SCAN": {"vacuum_step_hafnia_less_silica_eV": -0.781, "slab_gap_eV": 4.306, "highest_filled_state_shares": {"O": 0.94, "Si": 0.0, "Hf": 0.06, "B": 0.0}, "lowest_empty_state_shares": {"O": 0.4, "Si": 0.0, "Hf": 0.6, "B": 0.0}, "threshold_shift_V": -1.065, "largest_force_left_eV_per_angstrom": 0.103, "dopants": {"B": {"effective_coordination_number": 3.0, "oxygen_bond_angstrom": 1.374, "share_of_its_oxygens_on_Si": 0.25, "share_of_its_oxygens_on_Hf": 0.57}}, "Si_O_Si_bridges": 43, "oxygens_on_one_Si": 10, "O_O_bonds": 0}, "structure_from_the_learned_potentials": {"cell_angstrom": [10.5, 10.5, 30.0], "elements": "O O Si O O O O Si Si O O Si O O O Si O O Si Si Si O O Si O O O Si O O Si Si O O O O O Si Si O O O Si Si O O Si O O Si O O O O O O O O O Si O Si Si O O O O Si Si O O Si O Hf O Hf O Hf Hf O O Hf Hf O O O O Hf O O O O O O O Hf O Hf O Hf O Hf O O Hf O O Hf O O O Hf O Hf O O O O O Hf O O O Hf O O O O Hf Hf O Hf Hf Hf O O O Hf O O O O O Hf O O B O B O B O B B O O O O O O B B B O O O O O O B B B O B", "tags": "011101000101001110010010000011001100010010101110111010100001101011110111112211121121222211222112111112122111222222221111121112121221121222211222111111111111111111111111111111", "positions_angstrom": [[2.293, 9.936, 7.334], [8.089, 0.367, 9.703], [9.475, 5.969, 11.092], [2.376, 5.884, 10.854], [10.026, 10.475, 7.539], [2.306, 6.6, 13.402], [7.614, 9.796, 6.23], [3.198, 8.731, 6.74], [0.568, 2.601, 8.807], [5.76, 1.246, 13.495], [9.346, 1.275, 5.442], [5.639, 10.467, 12.429], [1.461, 1.271, 8.815], [9.196, 4.045, 5.574], [6.411, 3.84, 12.223], [6.817, 5.771, 9.804], [10.462, 6.375, 12.318], [6.15, 9.936, 8.386], [1.002, 10.329, 8.234], [7.734, 3.601, 11.316], [3.392, 6.002, 7.616], [3.493, 7.612, 7.893], [0.038, 2.55, 14.778], [0.441, 7.893, 5.94], [5.853, 1.203, 6.424], [0.282, 7.858, 7.581], [1.754, 5.787, 7.682], [6.083, 5.442, 6.882], [7.294, 4.195, 9.839], [5.783, 0.454, 10.912], [0.398, 6.431, 8.392], [9.341, 2.633, 6.363], [5.576, 5.922, 10.843], [3.932, 3.859, 11.052], [2.081, 8.043, 5.668], [0.166, 2.857, 7.265], [4.703, 9.292, 6.258], [2.892, 4.544, 9.987], [6.062, 10.117, 6.77], [10.09, 9.16, 5.358], [1.359, 9.744, 18.956], [6.029, 2.026, 8.885], [6.021, 3.384, 19.844], [9.2, 10.286, 6.134], [0.948, 9.424, 9.563], [1.555, 3.722, 9.522], [0.991, 9.79, 11.133], [9.614, 5.577, 7.796], [10.08, 0.106, 11.407], [5.095, 4.715, 11.836], [9.829, 2.334, 9.79], [6.267, 6.156, 8.324], [4.584, 5.329, 13.218], [4.55, 5.86, 6.415], [2.131, 0.268, 11.735], [10.116, 6.56, 5.428], [7.469, 5.895, 6.108], [5.995, 3.833, 6.885], [8.076, 2.392, 7.343], [6.496, 0.569, 9.49], [6.75, 7.948, 14.951], [9.087, 5.544, 6.219], [9.11, 1.163, 10.655], [3.85, 4.76, 8.586], [1.417, 8.356, 11.737], [4.419, 7.601, 14.619], [8.092, 6.603, 10.459], [3.658, 6.23, 14.173], [6.465, 2.39, 7.368], [8.163, 2.065, 11.634], [0.082, 6.374, 9.934], [1.526, 6.769, 11.995], [6.25, 4.527, 20.965], [7.858, 0.44, 16.853], [4.622, 0.46, 22.632], [8.114, 1.722, 24.211], [8.574, 2.111, 20.272], [2.721, 8.289, 19.603], [0.235, 1.504, 16.807], [6.36, 2.873, 24.64], [9.881, 7.1, 17.678], [7.946, 0.255, 20.42], [9.86, 4.307, 23.109], [2.805, 9.914, 21.027], [4.622, 5.71, 22.627], [9.867, 0.431, 24.585], [1.111, 0.465, 22.628], [4.616, 6.969, 24.208], [5.291, 8.026, 16.837], [8.726, 9.032, 14.129], [9.87, 8.123, 24.638], [8.118, 8.438, 22.825], [4.619, 8.436, 22.82], [6.225, 9.8, 21.005], [8.477, 3.991, 14.831], [4.615, 1.722, 24.211], [8.773, 2.321, 17.18], [4.514, 5.842, 20.503], [1.573, 0.298, 16.074], [1.388, 5.695, 20.421], [7.773, 8.751, 16.969], [1.112, 1.722, 24.21], [2.974, 6.359, 19.011], [1.111, 3.189, 22.818], [1.113, 6.973, 24.205], [3.038, 1.951, 20.208], [3.026, 7.139, 21.24], [9.439, 3.333, 19.095], [6.371, 0.432, 24.583], [4.614, 3.184, 22.816], [2.864, 5.68, 24.57], [9.867, 9.559, 23.112], [8.11, 5.715, 22.628], [2.863, 4.303, 23.106], [8.112, 3.188, 22.82], [1.106, 5.713, 22.625], [4.364, 9.496, 19.064], [2.903, 4.335, 21.034], [9.92, 10.084, 20.808], [6.215, 8.65, 18.606], [7.007, 3.57, 18.579], [2.864, 8.12, 24.636], [0.401, 1.886, 18.996], [4.575, 0.442, 20.532], [10.22, 4.551, 20.49], [6.365, 5.68, 24.584], [2.118, 3.882, 18.979], [6.364, 8.121, 24.642], [7.288, 3.843, 16.546], [6.37, 9.555, 23.114], [8.122, 0.464, 22.63], [1.17, 0.647, 20.389], [9.942, 8.71, 18.883], [6.363, 4.307, 23.111], [5.962, 1.886, 20.429], [9.862, 2.874, 24.638], [2.864, 0.43, 24.579], [8.116, 6.97, 24.212], [2.863, 2.871, 24.636], [0.727, 7.514, 19.977], [8.015, 6.467, 16.306], [1.116, 8.439, 22.814], [9.861, 5.681, 24.58], [2.867, 9.555, 23.111], [5.714, 7.078, 19.64], [3.355, 5.384, 15.51], [5.382, 7.87, 15.518], [0.514, 9.704, 14.201], [7.325, 9.241, 14.113], [6.738, 9.369, 12.862], [9.036, 6.167, 17.252], [5.48, 4.538, 16.238], [9.544, 3.301, 14.739], [2.184, 3.655, 17.604], [9.058, 4.491, 11.622], [1.032, 3.367, 16.994], [6.851, 10.332, 15.046], [9.56, 10.466, 17.908], [8.958, 4.861, 17.609], [6.801, 0.222, 18.538], [4.106, 4.514, 16.257], [1.58, 10.376, 14.787], [7.594, 7.743, 16.09], [2.702, 0.098, 14.06], [4.481, 3.83, 19.418], [4.177, 9.826, 12.484], [8.096, 8.733, 19.591], [3.425, 3.613, 17.018], [9.396, 0.373, 15.45], [9.71, 9.87, 14.579], [2.972, 10.391, 12.746], [6.359, 1.103, 14.693], [6.623, 1.974, 15.728], [3.146, 3.382, 19.884]]}, "structure_after_r2SCAN": {"cell_angstrom": [10.5, 10.5, 30.0], "elements": "O O Si O O O O Si Si O O Si O O O Si O O Si Si Si O O Si O O O Si O O Si Si O O O O O Si Si O O O Si Si O O Si O O Si O O O O O O O O O Si O Si Si O O O O Si Si O O Si O Hf O Hf O Hf Hf O O Hf Hf O O O O Hf O O O O O O O Hf O Hf O Hf O Hf O O Hf O O Hf O O O Hf O Hf O O O O O Hf O O O Hf O O O O Hf Hf O Hf Hf Hf O O O Hf O O O O O Hf O O B O B O B O B B O O O O O O B B B O O O O O O B B B O B", "tags": "011101000101001110010010000011001100010010101110111010100001101011110111112211121121222211222112111112122111222222221111121112121221121222211222111111111111111111111111111111", "positions_angstrom": [[2.293, 9.936, 7.334], [8.072, 0.385, 9.685], [9.434, 5.982, 11.081], [2.34, 5.892, 10.834], [10.026, 10.475, 7.539], [2.208, 6.517, 13.393], [7.614, 9.796, 6.23], [3.198, 8.731, 6.74], [0.568, 2.601, 8.807], [5.677, 1.14, 13.481], [9.346, 1.275, 5.442], [5.548, 10.369, 12.41], [1.461, 1.271, 8.815], [9.196, 4.045, 5.574], [6.38, 3.855, 12.228], [6.786, 5.776, 9.812], [10.399, 6.413, 12.303], [6.15, 9.936, 8.386], [1.002, 10.329, 8.234], [7.701, 3.612, 11.32], [3.392, 6.002, 7.616], [3.493, 7.612, 7.893], [-0.12, 2.39, 14.755], [0.441, 7.893, 5.94], [5.853, 1.203, 6.424], [0.282, 7.858, 7.581], [1.754, 5.787, 7.682], [6.083, 5.442, 6.882], [7.262, 4.202, 9.842], [5.773, 0.387, 10.912], [0.398, 6.431, 8.392], [9.341, 2.633, 6.363], [5.54, 5.928, 10.841], [3.906, 3.867, 11.056], [2.081, 8.043, 5.668], [0.166, 2.857, 7.265], [4.703, 9.292, 6.258], [2.877, 4.551, 9.987], [6.062, 10.117, 6.77], [10.09, 9.16, 5.358], [1.193, 9.598, 18.952], [6.029, 2.026, 8.885], [5.843, 3.232, 19.84], [9.2, 10.286, 6.134], [0.936, 9.43, 9.564], [1.547, 3.726, 9.514], [0.936, 9.784, 11.137], [9.614, 5.577, 7.796], [10.018, 0.084, 11.395], [5.061, 4.729, 11.844], [9.832, 2.329, 9.792], [6.267, 6.156, 8.324], [4.537, 5.339, 13.219], [4.55, 5.86, 6.415], [2.036, 0.275, 11.784], [10.116, 6.56, 5.428], [7.469, 5.895, 6.108], [5.995, 3.833, 6.885], [8.076, 2.392, 7.343], [6.478, 0.565, 9.495], [6.554, 7.803, 14.999], [9.087, 5.544, 6.219], [9.083, 1.172, 10.647], [3.85, 4.76, 8.586], [1.397, 8.351, 11.729], [4.211, 7.518, 14.717], [8.055, 6.617, 10.456], [3.538, 6.139, 14.19], [6.465, 2.39, 7.368], [8.134, 2.078, 11.617], [0.05, 6.376, 9.926], [1.474, 6.762, 11.982], [6.074, 4.369, 20.966], [7.681, 0.3, 16.878], [4.451, 0.308, 22.638], [7.943, 1.57, 24.216], [8.436, 1.969, 20.263], [2.549, 8.137, 19.605], [0.069, 1.345, 16.8], [6.189, 2.721, 24.645], [9.726, 6.964, 17.658], [7.793, 0.12, 20.44], [9.689, 4.156, 23.114], [2.634, 9.759, 21.033], [4.45, 5.558, 22.632], [9.696, 0.28, 24.591], [0.939, 0.314, 22.633], [4.445, 6.818, 24.214], [5.142, 7.837, 16.919], [8.536, 8.863, 14.172], [9.698, 7.971, 24.643], [7.946, 8.286, 22.83], [4.448, 8.285, 22.825], [6.056, 9.654, 20.997], [8.351, 3.872, 14.857], [4.444, 1.57, 24.216], [8.62, 2.181, 17.175], [4.348, 5.69, 20.514], [1.396, 0.127, 16.06], [1.217, 5.559, 20.443], [7.615, 8.605, 16.995], [0.94, 1.571, 24.215], [2.827, 6.208, 19.026], [0.94, 3.038, 22.824], [0.942, 6.821, 24.21], [2.862, 1.807, 20.213], [2.844, 6.978, 21.25], [9.321, 3.181, 19.096], [6.199, 0.28, 24.588], [4.442, 3.032, 22.822], [2.692, 5.528, 24.576], [9.696, 9.408, 23.117], [7.938, 5.564, 22.633], [2.691, 4.151, 23.111], [7.94, 3.037, 22.826], [0.934, 5.561, 22.63], [4.199, 9.351, 19.085], [2.731, 4.181, 21.04], [9.766, 9.942, 20.814], [6.056, 8.506, 18.679], [6.824, 3.417, 18.572], [2.693, 7.968, 24.642], [0.252, 1.714, 18.978], [4.403, 0.304, 20.543], [10.064, 4.392, 20.505], [6.193, 5.529, 24.59], [1.941, 3.733, 18.977], [6.193, 7.97, 24.647], [7.136, 3.719, 16.567], [6.198, 9.404, 23.119], [7.951, 0.313, 22.635], [1.01, 0.491, 20.391], [9.778, 8.569, 18.876], [6.191, 4.155, 23.116], [5.804, 1.738, 20.434], [9.69, 2.722, 24.643], [2.693, 0.279, 24.584], [7.944, 6.818, 24.218], [2.692, 2.72, 24.642], [0.557, 7.365, 19.969], [7.815, 6.31, 16.353], [0.945, 8.288, 22.82], [9.689, 5.53, 24.586], [2.696, 9.404, 23.117], [5.576, 6.928, 19.699], [3.207, 5.211, 15.46], [5.202, 7.735, 15.598], [0.329, 9.503, 14.215], [7.138, 9.091, 14.15], [6.58, 9.223, 12.882], [8.872, 6.023, 17.265], [5.319, 4.389, 16.244], [9.404, 3.166, 14.742], [2.011, 3.512, 17.602], [9.03, 4.5, 11.612], [0.862, 3.213, 16.986], [6.66, 10.184, 15.073], [9.392, 10.325, 17.907], [8.812, 4.722, 17.641], [6.639, 0.078, 18.553], [3.947, 4.358, 16.244], [1.413, 10.151, 14.794], [7.405, 7.594, 16.131], [2.562, -0.212, 14.081], [4.304, 3.673, 19.42], [4.074, 9.77, 12.422], [7.952, 8.604, 19.612], [3.253, 3.474, 17.014], [9.224, 0.223, 15.45], [9.528, 9.7, 14.603], [2.861, 10.271, 12.759], [6.22, 0.97, 14.704], [6.477, 1.845, 15.729], [2.967, 3.237, 19.889]]}, "run_times": ["melt and quench of 2 cells with the learned potential PET-MAD, 64 runs (174 atoms): 2,327 to 4,877 s each on 4 vCPUs (AMD EPYC, Intel Xeon).", "r²SCAN relaxation, 128 runs (174 atoms): 106 to 581 s each on 16 vCPUs (AMD EPYC, Intel Xeon).", "HSE06 single point, 4 runs (174 atoms): 406 to 969 s each on 16 vCPUs (AMD EPYC, Intel Xeon)."]}